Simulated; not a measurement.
{"material": "amorphous SiO₂", "defect": "interstitial N", "method": "These results are calculated by density functional theory, in the hybrid HSE06 unless a key names another functional. The film is modelled by 6 periodic cells, with no surface, which were chosen from 12 for a low energy, a wide gap and few dangling bonds. First the learned potential PET-MAD-S 1.6 quenched them from the melt at about 80 K/ps, with springs to keep hot anions from pairing. r²SCAN then aged each by keeping whichever of over 100 local disturbances lowered it, and r²SCAN+rVV10 relaxed it to zero stress. Plain r²SCAN then relaxed its atoms once more. Each site is a random hollow of a cell. The film only relaxes about the defect, and isn't melted or annealed with it, so an impurity that was there during growth may be bonded otherwise. The search can move the defect by a bond or more, and to another place at each charge. Our plane-wave PAW DFT code relaxed each charge at fixed volume and spin, first in r²SCAN (500 eV) from distorted starts and from the neighbouring charges' structures, and then in HSE06 (450 eV) from the best of those, at the k-point (¼, ¼, ¼), with Γ too for the band edges. Spin–orbit coupling and zero-point motion are left out. Charged cells have Kumagai and Oba's correction, and vertical levels that of Gake et al., both in our own code, with the film's dielectric constants from perturbation theory in r²SCAN, at Γ in one to three of its cells.", "known_error": "In our tests, mostly on vacancies, H and main-group guests in oxides and nitrides, a site's thermodynamic level in HSE06 moved by 0.05 eV in VASP at the same structures (root mean square), by 0.2 in a cell four times as large, and by 0.2 with 60% more starts, which moved a mean of six sites by 0.1. Most hardly moved, and a few by 1 eV or more. Those starts moved HSE06's vertical levels by 0.4 eV, and formation energies in both HSE06 and r²SCAN by 0.2, apart from two sites in Si₃N₄. Where we compared them, HSE06's gaps of such cells lay from about 1.5 eV under measured ones (SiO₂ and AlN) to about 1 over (Nb₂O₅), so whether a level near an edge is in a real film's gap isn't settled.", "check_against_measurements": "In HSE06, eleven vertical levels in amorphous oxides were 0.9 eV from measured absorption, photoemission and detrapping energies (root mean square), which misses our bar of 0.6, though an absorption also has the attraction that these leave out. The error in a change was 1.2 eV, against 2.1 for predicting none. HSE06's thermodynamic levels in two silicate glasses failed against redox potentials in melts: under 80% of pairs were in order, and changes were worse than predicting none. A melt compensates each charge and these cells don't, and the errors follow the defect's charge, by about 1 eV for each unit.", "warnings": ["Some of these results are doubtful; see the notes after them."], "definitions": "A level is the Fermi level at which two relaxed charges are equal in energy, whatever barrier lies between them. A vertical level keeps the atoms of its first charge, and has no attraction between electron and hole. Each method's edges are its own highest filled and lowest empty levels of the same cell with nothing added. They can be tail states, and they and the film's own traps can lie on the miscoordinated atoms that a fast quench leaves. U is the level at which a charge gains an electron less that at which it loses one. It is given only at sites where every carrier is on or beside the defect, so its mean needn't be the difference of the mean levels. A carrier counts as spread if under about half of it lies in a sphere of 15 atoms' volume. So small a cell can't hold a shallow, hydrogen-like state. A state with no unpaired electron is spin-restricted. Each method has its own state of each charge, which is the lowest that it found, except that one with a spread carrier has to be 0.7 eV lower to count, and one with a carrier trapped elsewhere 0.5 eV. Charges that weren't tried can be lower, as the film itself can trap further carriers. A bond is any contact within 0.45 Å of the covalent radii's sum that no third atom bridges at over 80°. Formation energies have the Fermi level at the method's own valence edge, and exchange atoms with N₂ molecules. They leave out what the glass itself gained, where undoing the defect shows a gain. An atom's spin or share is that in its Voronoi cell.", "charges_tried": ["+1", "0", "−1", "−2"], "charges_left_out_as_too_large_for_the_cell": ["−3"], "site": "2 of 6", "place_angstrom": [5.32, 5.23, 8.33], "the_host_cells_atoms_by_number_of_bonds_in_r2scan": {"O": {"2": 72}, "Si": {"4": 36}}, "structure_before_relaxing_made_from_the_r2scan_host": {"lattice_angstrom": [[11.727, 0.015, -0.007], [0.015, 11.403, 0.171], [-0.007, 0.171, 11.573]], "positions_angstrom": {"O1": [3.82, 2.45, 1.67], "O2": [4.86, 1.62, 11.24], "O3": [5.85, 9.45, 1.54], "O4": [7.17, 10.68, 3.38], "O5": [0.85, 3.22, 7.81], "O6": [8.36, 8.76, 2.03], "O7": [6.43, 3.31, 5.99], "O8": [9.11, 4.17, 11.43], "O9": [11.18, 3.27, 10.03], "O10": [3.22, 9.47, 1.35], "O11": [8.32, 3.77, 4.19], "O12": [1.16, 5.36, 11.24], "O13": [7.91, 1.78, 7.53], "O14": [8.79, 6.46, 0.84], "O15": [11.63, 5.28, 2.88], "O16": [5.78, 6.83, 11.23], "O17": [3.09, 5.37, 9.44], "O18": [7.32, 2.04, 10.7], "O19": [3.64, 5.29, 0.4], "O20": [8.17, 5.28, 6.36], "O21": [9.35, 11.15, 6.89], "O22": [2.46, 0.52, 0.26], "O23": [4.16, 6.84, 4.23], "O24": [1.59, 3.27, 2.78], "O25": [9.71, 1.6, 11.51], "O26": [4.35, 0.02, 2.32], "O27": [10.11, 4.2, 7.78], "O28": [1.82, 3.36, 5.32], "O29": [9.74, 2.1, 5.67], "O30": [3.39, 2.97, 7.4], "O31": [10.5, 1.63, 8.13], "O32": [2.71, 7.66, 7.98], "O33": [7.91, 6.12, 9.99], "O34": [2.26, 5.29, 6.94], "O35": [10.15, 9.5, 11.03], "O36": [11.37, 3.28, 1.02], "O37": [10.45, 6.17, 10.46], "O38": [9.48, 6.71, 3.33], "O39": [6.07, 1.78, 3.05], "O40": [0.41, 8.67, 6.94], "O41": [2.91, 10.07, 10.35], "O42": [8.49, 11.21, 10.05], "O43": [2.39, 10.21, 7.74], "O44": [5.48, 5.63, 2.1], "O45": [10.49, 5.0, 5.21], "O46": [3.56, 0.79, 8.89], "O47": [9.61, 8.83, 5.98], "O48": [8.69, 1.38, 3.32], "O49": [3.83, 4.37, 3.79], "O50": [10.86, 8.05, 1.54], "O51": [5.88, 4.16, 11.47], "O52": [2.65, 8.63, 5.55], "O53": [0.72, 6.24, 8.84], "O54": [0.58, 7.9, 10.9], "O55": [0.8, 9.96, 0.5], "O56": [4.88, 9.89, 8.46], "O57": [7.2, 9.56, 7.13], "O58": [11.51, 7.32, 4.8], "O59": [6.25, 5.4, 4.52], "O60": [7.83, 11.16, 0.94], "O61": [7.63, 8.71, 10.56], "O62": [7.03, 0.81, 5.27], "O63": [10.34, 6.71, 7.13], "O64": [10.8, 2.86, 3.47], "O65": [5.33, 1.24, 7.14], "O66": [3.54, 1.84, 4.09], "O67": [5.32, 2.93, 9.14], "O68": [4.46, 9.29, 3.81], "O69": [5.12, 8.33, 6.26], "O70": [9.31, 9.15, 8.58], "O71": [6.15, 7.63, 8.66], "O72": [2.7, 3.19, 10.94], "Si73": [8.33, 0.85, 11.11], "Si74": [0.28, 6.41, 10.38], "Si75": [0.06, 3.68, 2.53], "Si76": [5.88, 2.74, 10.65], "Si77": [4.47, 9.85, 2.3], "Si78": [10.8, 6.07, 4.03], "Si79": [5.82, 8.86, 7.63], "Si80": [11.47, 8.79, 0.22], "Si81": [9.37, 1.3, 7.03], "Si82": [6.67, 1.8, 6.49], "Si83": [3.46, 10.57, 8.91], "Si84": [10.33, 3.1, 11.4], "Si85": [8.88, 9.63, 10.06], "Si86": [6.84, 7.34, 10.1], "Si87": [11.11, 3.1, 8.43], "Si88": [3.4, 1.83, 0.23], "Si89": [8.82, 9.66, 7.13], "Si90": [2.02, 8.8, 7.04], "Si91": [7.33, 9.98, 1.93], "Si92": [4.92, 5.55, 3.63], "Si93": [2.36, 10.31, 0.25], "Si94": [4.12, 8.26, 4.99], "Si95": [10.93, 7.91, 6.2], "Si96": [4.49, 1.52, 2.82], "Si97": [7.23, 0.81, 3.68], "Si98": [7.3, 4.45, 5.26], "Si99": [9.41, 2.56, 4.17], "Si100": [9.04, 5.75, 11.09], "Si101": [2.69, 3.24, 3.97], "Si102": [2.24, 6.15, 8.3], "Si103": [2.64, 4.81, 10.9], "Si104": [4.38, 2.0, 8.19], "Si105": [9.36, 7.51, 1.93], "Si106": [5.25, 5.38, 0.51], "Si107": [9.77, 5.28, 6.65], "Si108": [2.07, 3.68, 6.87], "N109": [5.32, 5.23, 8.33]}}, "gap_in_hse06_ev": 7.51, "gap_in_r2scan_ev": 6.36, "levels": [{"charges": "+1/0", "above_valence_edge_in_hse06_ev": 2.38, "below_conduction_edge_in_hse06_ev": 5.14, "above_valence_edge_in_r2scan_ev": 1.61}, {"charges": "0/−1", "above_valence_edge_in_hse06_ev": 4.83, "below_conduction_edge_in_hse06_ev": 2.68, "above_valence_edge_in_r2scan_ev": 3.9}, {"charges": "−1/−2", "above_valence_edge_in_hse06_ev": 5.87, "below_conduction_edge_in_hse06_ev": 1.65, "above_valence_edge_in_r2scan_ev": 4.76}], "vertical_levels": [{"from_charge": "+1", "to_charge": "0", "above_valence_edge_in_hse06_ev": 6.93, "below_conduction_edge_in_hse06_ev": 0.58}, {"from_charge": "0", "to_charge": "+1", "above_valence_edge_in_hse06_ev": 0.47, "below_conduction_edge_in_hse06_ev": 7.04}, {"from_charge": "0", "to_charge": "−1", "above_valence_edge_in_hse06_ev": 6.88, "below_conduction_edge_in_hse06_ev": 0.63}, {"from_charge": "−1", "to_charge": "0", "above_valence_edge_in_hse06_ev": 2.05, "below_conduction_edge_in_hse06_ev": 5.46}, {"from_charge": "−2", "to_charge": "−1", "above_valence_edge_in_hse06_ev": 3.09, "below_conduction_edge_in_hse06_ev": 4.42}], "u_by_charge_in_hse06_ev": {"0": 2.46, "−1": 1.03}, "states_in_hse06": [{"charge": "+1", "unpaired_electrons": 2, "carriers": "on or beside the defect", "lowest_of_the_charges_tried_at_fermi_levels": "below 2.38 eV", "formation_energy_in_hse06_ev": 1.8, "formation_energy_in_r2scan_ev": 2.51, "correction_included_in_hse06_ev": 0.47, "bonds_of_the_added_N": "O at 1.31 Å", "new_bonds_between_anions": ["O67–N109 at 1.31 Å"], "atoms_with_most_spin": [{"atom": "N109", "spin": 1.64}, {"atom": "O67", "spin": 0.27, "from_the_added_atom_angstrom": 1.3, "bonds": "N at 1.31, Si at 1.65 Å"}], "other_minima": [{"uncorrected_energy_over_this_in_hse06_ev": 0.08, "unpaired_electrons": 2}, {"uncorrected_energy_over_this_in_hse06_ev": 0.28, "unpaired_electrons": 0}], "unpaired_electrons_tried_in_either_method": [0, 2], "starts": {"HSE06": 3, "r²SCAN": 25}, "largest_force_ev_per_angstrom": 0.037, "relaxed_positions_of_atoms_that_moved_over_0.15_angstrom": {"O1": [4.34, 2.29, 1.18], "O2": [4.63, 2.38, 10.18], "O3": [5.95, 9.34, 1.61], "O4": [7.1, 10.59, 3.57], "O6": [8.47, 8.81, 2.15], "O11": [8.27, 3.61, 4.31], "O12": [1.1, 5.64, 11.3], "O13": [8.09, 1.9, 7.43], "O16": [5.7, 7.04, 11.23], "O18": [7.04, 2.0, 11.12], "O21": [9.34, 11.19, 6.74], "O22": [2.76, 0.53, -0.05], "O25": [9.6, 1.75, 11.59], "O26": [4.49, -0.04, 2.14], "O28": [2.19, 3.17, 5.42], "O29": [10.04, 2.13, 5.68], "O30": [3.53, 3.06, 7.73], "O33": [7.85, 6.25, 10.05], "O35": [10.12, 9.75, 11.08], "O37": [10.41, 6.27, 10.35], "O41": [2.91, 9.91, 10.25], "O42": [8.34, 11.37, 10.2], "O44": [5.46, 5.88, 2.14], "O46": [3.33, 0.67, 8.79], "O48": [8.69, 1.18, 3.65], "O51": [5.89, 4.42, 11.6], "O54": [0.46, 8.11, 10.72], "O55": [0.87, 10.1, 0.43], "O60": [7.86, 11.2, 1.16], "O62": [6.71, 0.8, 5.45], "O64": [10.69, 2.85, 3.31], "O65": [5.6, 1.44, 7.8], "O66": [3.59, 1.83, 3.69], "O67": [6.61, 3.74, 9.15], "O70": [9.3, 9.4, 8.63], "O72": [2.45, 3.37, 11.12], "Si73": [8.24, 0.91, 11.34], "Si74": [0.23, 6.58, 10.3], "Si76": [6.13, 3.19, 10.63], "Si80": [11.47, 8.97, 0.17], "Si81": [9.53, 1.31, 6.97], "Si82": [6.68, 1.85, 6.67], "Si83": [3.38, 10.45, 8.8], "Si85": [8.84, 9.82, 10.12], "Si86": [6.81, 7.49, 10.11], "Si88": [3.42, 1.98, -0.1], "Si91": [7.37, 9.96, 2.1], "Si93": [2.45, 10.3, 0.12], "Si96": [4.67, 1.47, 2.56], "Si97": [7.17, 0.72, 3.89], "Si103": [2.54, 5.0, 11.0], "Si104": [4.27, 1.9, 8.51], "Si106": [5.2, 5.64, 0.57], "Si108": [2.21, 3.61, 6.96], "N109": [5.98, 4.76, 8.62]}}, {"charge": "0", "unpaired_electrons": 1, "carriers": "on or beside the defect", "lowest_of_the_charges_tried_at_fermi_levels": "above 2.38 eV and below 4.83 eV", "formation_energy_in_hse06_ev": 4.17, "formation_energy_in_r2scan_ev": 4.12, "bonds_of_the_added_N": "O at 1.36, Si at 1.76 Å", "new_bonds_between_anions": ["O16–N109 at 1.36 Å"], "atoms_with_most_spin": [{"atom": "N109", "spin": 0.76}, {"atom": "O16", "spin": 0.18, "from_the_added_atom_angstrom": 1.4, "bonds": "N at 1.36, Si at 1.66 Å"}], "other_minima": [{"uncorrected_energy_over_this_in_hse06_ev": 0.92, "unpaired_electrons": 3}], "unpaired_electrons_tried_in_either_method": [1, 3], "starts": {"HSE06": 2, "r²SCAN": 32}, "largest_force_ev_per_angstrom": 0.019, "relaxed_positions_of_atoms_that_moved_over_0.15_angstrom": {"O1": [3.44, 2.22, 1.75], "O2": [4.86, 1.48, 11.46], "O3": [5.73, 9.7, 1.37], "O4": [7.0, 10.71, 3.41], "O5": [0.93, 3.24, 8.23], "O6": [8.05, 8.67, 2.14], "O7": [6.56, 3.33, 6.29], "O8": [9.08, 4.29, 11.55], "O9": [10.85, 3.1, 10.01], "O10": [3.15, 9.35, 1.18], "O11": [8.05, 3.96, 4.19], "O12": [1.18, 5.15, 11.09], "O13": [8.02, 1.57, 7.54], "O14": [9.01, 6.64, 0.76], "O16": [5.98, 6.56, 11.97], "O18": [7.32, 1.94, 10.83], "O21": [9.48, 11.2, 6.46], "O22": [2.42, 0.41, 0.07], "O23": [3.84, 6.65, 4.48], "O24": [1.32, 3.23, 3.1], "O25": [9.67, 1.69, 11.83], "O26": [3.94, -0.22, 2.58], "O28": [1.59, 3.12, 5.68], "O29": [9.54, 2.27, 5.52], "O30": [3.44, 3.01, 7.57], "O31": [10.64, 1.62, 7.83], "O32": [2.83, 7.66, 7.73], "O34": [2.13, 5.25, 7.06], "O35": [10.28, 9.24, 10.78], "O37": [10.5, 6.03, 10.32], "O39": [5.65, 1.65, 3.13], "O41": [2.94, 9.93, 10.21], "O42": [8.79, 11.31, 10.17], "O44": [5.19, 5.17, 2.51], "O48": [8.3, 1.58, 3.23], "O49": [3.59, 4.14, 4.28], "O50": [10.65, 8.5, 1.7], "O51": [5.82, 3.94, 11.8], "O52": [2.7, 8.84, 5.41], "O53": [0.89, 6.64, 9.0], "O54": [0.52, 7.61, 11.45], "O55": [0.76, 9.94, 0.3], "O56": [4.95, 9.88, 8.32], "O57": [7.27, 9.71, 6.88], "O59": [5.97, 5.4, 4.94], "O60": [7.94, 11.08, 1.02], "O61": [7.7, 8.88, 10.32], "O62": [6.88, 0.88, 5.29], "O64": [10.4, 3.04, 3.22], "O65": [5.39, 1.27, 7.3], "O66": [3.16, 1.63, 4.22], "O67": [5.31, 2.87, 9.37], "O68": [4.53, 8.82, 3.49], "O69": [5.19, 8.4, 6.05], "O70": [9.38, 9.45, 8.39], "O71": [6.41, 7.7, 8.33], "O72": [2.83, 3.11, 10.85], "Si73": [8.41, 0.84, 11.27], "Si75": [-0.08, 3.73, 2.52], "Si76": [5.87, 2.6, 10.87], "Si77": [4.34, 9.73, 2.19], "Si79": [5.92, 8.94, 7.39], "Si81": [9.44, 1.31, 6.81], "Si85": [9.03, 9.74, 9.93], "Si86": [6.95, 7.51, 9.84], "Si89": [8.88, 9.78, 6.89], "Si90": [2.09, 8.86, 6.9], "Si92": [4.64, 5.33, 4.03], "Si93": [2.34, 10.2, 0.07], "Si96": [4.08, 1.31, 2.93], "Si97": [6.94, 0.85, 3.7], "Si98": [7.22, 4.55, 5.46], "Si99": [9.09, 2.73, 4.04], "Si101": [2.4, 3.06, 4.29], "Si104": [4.41, 2.0, 8.34], "Si105": [9.28, 7.66, 1.97], "Si106": [5.13, 5.07, 0.92], "Si108": [2.03, 3.64, 7.14], "N109": [5.54, 7.1, 10.8]}}, {"charge": "−1", "unpaired_electrons": 0, "carriers": "on or beside the defect", "lowest_of_the_charges_tried_at_fermi_levels": "above 4.83 eV and below 5.87 eV", "formation_energy_in_hse06_ev": 9.01, "formation_energy_in_r2scan_ev": 8.02, "correction_included_in_hse06_ev": 0.35, "bonds_of_the_added_N": "O at 1.53, Si at 1.71, Si at 1.72 Å", "new_bonds_between_anions": ["O16–N109 at 1.53 Å"], "other_minima": [{"uncorrected_energy_over_this_in_hse06_ev": 0.9, "unpaired_electrons": 2}], "unpaired_electrons_tried_in_either_method": [0, 2], "starts": {"HSE06": 2, "r²SCAN": 30}, "largest_force_ev_per_angstrom": 0.028, "relaxed_positions_of_atoms_that_moved_over_0.15_angstrom": {"O1": [3.63, 2.31, 1.67], "O2": [4.89, 1.45, 11.3], "O3": [5.77, 9.61, 1.42], "O5": [0.82, 3.13, 7.97], "O6": [8.14, 8.66, 2.11], "O8": [9.0, 4.21, 11.59], "O9": [10.98, 3.12, 10.05], "O11": [8.22, 3.91, 4.15], "O12": [1.33, 5.21, 11.27], "O13": [7.84, 1.63, 7.52], "O14": [9.42, 6.71, 0.81], "O16": [7.22, 5.97, 12.04], "O19": [3.87, 5.26, 0.32], "O21": [9.35, 11.16, 6.63], "O22": [2.45, 0.47, 0.12], "O23": [3.98, 6.71, 4.34], "O24": [1.48, 3.27, 2.94], "O25": [9.69, 1.67, 11.74], "O26": [4.09, -0.11, 2.5], "O28": [1.75, 3.32, 5.49], "O29": [9.56, 2.2, 5.61], "O30": [3.36, 3.09, 7.56], "O33": [8.27, 6.41, 9.84], "O34": [1.98, 5.31, 7.09], "O35": [10.25, 9.27, 10.92], "O37": [10.53, 5.78, 10.55], "O38": [9.52, 6.83, 3.41], "O39": [5.85, 1.7, 3.03], "O42": [8.8, 11.27, 10.1], "O44": [5.38, 5.47, 2.24], "O48": [8.49, 1.5, 3.27], "O49": [3.78, 4.25, 3.95], "O50": [10.77, 8.63, 1.85], "O51": [5.84, 3.89, 11.62], "O53": [0.8, 6.57, 9.13], "O54": [0.49, 7.61, 11.53], "O55": [0.8, 9.96, 0.31], "O59": [6.13, 5.44, 4.69], "O61": [7.65, 8.89, 10.37], "O64": [10.64, 2.92, 3.4], "O65": [5.22, 1.32, 7.07], "O66": [3.36, 1.76, 4.14], "O68": [4.53, 9.03, 3.64], "O70": [9.42, 9.31, 8.47], "O72": [2.89, 3.16, 10.83], "Si74": [0.29, 6.28, 10.64], "Si76": [5.91, 2.57, 10.72], "Si80": [11.44, 8.79, 0.38], "Si85": [9.02, 9.67, 9.99], "Si86": [7.01, 7.42, 9.97], "Si92": [4.82, 5.47, 3.73], "Si96": [4.27, 1.42, 2.86], "Si97": [7.08, 0.83, 3.65], "Si99": [9.25, 2.66, 4.1], "Si100": [8.98, 5.82, 11.22], "Si101": [2.58, 3.19, 4.12], "Si103": [2.83, 4.8, 10.88], "Si105": [9.43, 7.7, 2.05], "Si106": [5.5, 5.25, 0.6], "Si108": [1.98, 3.7, 7.03], "N109": [6.14, 6.72, 11.26]}}, {"charge": "−2", "unpaired_electrons": 1, "carriers": "on or beside the defect", "lowest_of_the_charges_tried_at_fermi_levels": "above 5.87 eV", "formation_energy_in_hse06_ev": 14.87, "formation_energy_in_r2scan_ev": 12.79, "correction_included_in_hse06_ev": 1.54, "bonds_of_the_added_N": "Si at 1.68, Si at 1.73 Å", "atoms_with_most_spin": [{"atom": "N109", "spin": 0.77}, {"atom": "O16", "spin": 0.19, "from_the_added_atom_angstrom": 2.3, "bonds": "Si at 1.70, Si at 1.71 Å"}], "unpaired_electrons_tried_in_either_method": [1], "starts": {"HSE06": 1, "r²SCAN": 25}, "largest_force_ev_per_angstrom": 0.012, "relaxed_positions_of_atoms_that_moved_over_0.15_angstrom": {"O1": [3.62, 2.29, 1.67], "O2": [4.89, 1.48, 11.29], "O3": [5.77, 9.64, 1.42], "O5": [0.81, 3.06, 7.91], "O6": [8.12, 8.67, 2.15], "O8": [9.01, 4.09, 11.63], "O9": [11.05, 3.12, 10.04], "O11": [8.23, 3.91, 4.16], "O12": [1.33, 5.22, 11.34], "O13": [7.82, 1.62, 7.51], "O14": [9.43, 6.75, 0.82], "O16": [7.33, 5.75, 12.27], "O18": [7.35, 1.88, 10.7], "O19": [3.92, 5.21, 0.39], "O21": [9.37, 11.16, 6.65], "O22": [2.46, 0.47, 0.1], "O23": [3.97, 6.69, 4.39], "O24": [1.51, 3.29, 2.95], "O25": [9.75, 1.59, 11.65], "O26": [4.09, -0.11, 2.54], "O28": [1.81, 3.37, 5.48], "O29": [9.55, 2.19, 5.62], "O30": [3.36, 3.09, 7.58], "O33": [8.16, 6.32, 9.95], "O34": [1.95, 5.31, 7.15], "O35": [10.24, 9.31, 10.91], "O37": [10.46, 5.72, 10.66], "O38": [9.52, 6.85, 3.43], "O39": [5.86, 1.72, 3.01], "O42": [8.74, 11.23, 10.06], "O44": [5.39, 5.62, 2.22], "O48": [8.51, 1.51, 3.26], "O49": [3.83, 4.26, 3.91], "O50": [10.74, 8.67, 1.86], "O51": [5.84, 3.95, 11.51], "O53": [0.73, 6.5, 9.18], "O54": [0.44, 7.61, 11.54], "O55": [0.8, 9.95, 0.31], "O57": [7.24, 9.6, 6.99], "O59": [6.15, 5.47, 4.68], "O60": [7.96, 11.06, 0.94], "O61": [7.64, 8.85, 10.38], "O65": [5.19, 1.32, 7.02], "O66": [3.38, 1.78, 4.15], "O67": [5.4, 2.78, 9.16], "O68": [4.51, 9.01, 3.63], "O70": [9.39, 9.27, 8.46], "O71": [6.29, 7.64, 8.49], "O72": [2.86, 3.18, 10.84], "Si74": [0.21, 6.23, 10.71], "Si76": [5.92, 2.6, 10.7], "Si80": [11.42, 8.79, 0.38], "Si96": [4.28, 1.42, 2.85], "Si97": [7.09, 0.85, 3.63], "Si99": [9.26, 2.66, 4.11], "Si100": [8.8, 5.74, 11.39], "Si102": [2.14, 6.24, 8.47], "Si103": [2.85, 4.83, 10.96], "Si105": [9.41, 7.72, 2.06], "Si106": [5.66, 5.37, 0.55], "Si108": [1.99, 3.7, 7.04], "N109": [5.75, 6.94, 11.11]}}], "notes_on_the_results": {"warnings": ["HSE06 often shares a hole between two O in silica, as at five of our six sites of Al there, where spin resonance finds it on one."]}}